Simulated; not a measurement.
{"formula": "V5Fe3", "space_group": "P4/mmm", "property": "relaxed structure and formation energy", "method": {"name": "r²SCAN", "program": "dft", "known_error": "On magnetic metals in our tests, it missed measured formation enthalpies by 0.08 eV per atom and volumes by 2% on average. Its competing phases and elements may have used any of our builds. Put on one zero, their energies agreed within 0.13 meV per atom in nine of ten, but about one magnetic run in fifty ended in another state."}, "notes": ["A learned potential took the relaxation's first steps, and DFT finished it. No distortion of lower symmetry was looked for, except any that an order of spins or orbitals brings, so the crystal may be unstable against one.", "The hull is built from a list of measured and predicted phases of these elements, in the same method. Most of those were relaxed by a learned potential and then loosely by DFT, which in a few left the potential's cell as it was.", "In our tests the cohesive energies of 22 transition metals missed by 0.4 eV per atom on average, and a compound carries its elements' errors in proportion.", "The states at the Fermi level are averaged over about 0.1 eV.", "A label such as V1 counts that element's sites, in the structure's order.", "The formation energy is relative to bcc V and ferromagnetic bcc Fe.", "Our list of phases has no other structure of this formula, so none was compared.", "r²SCAN puts the magnetic metals Cr, Fe and Co too low in energy beside many of their compounds, so one that has been made can seem unstable, most of all where that element is among its competing phases. In our tests, the formation energies of CoSb, Co₂P, Zr₂Co, HfCo₂, FeGe, FeSi and Cr₃Si lay about 0.1 to 0.2 eV per atom above measured ones, but those of Pt's alloys with Cr or Fe (CrPt₃, FePt, FePt₃ and Fe₃Pt) lay about as far below.", "r²SCAN can give a metal moments that are too large, or that the real one lacks, and can choose the wrong order."], "values": {"formation_energy_eV_per_atom": -0.078, "energy_above_hull_meV_per_atom": 19, "cohesive_energy_eV_per_atom": 4.75, "band_gap_eV": 0.0, "states_at_fermi_level_per_eV_per_atom": 0.74, "unenhanced_sommerfeld_coefficient_mJ_per_K2_per_mol_of_atoms": 1.74, "density_g_per_cm3": 6.86, "volume_Å3_per_atom": 12.79, "magnetic_order": "ferrimagnetic", "kind_of_order_is_decided_in_this_method": true, "net_moment_μB_per_formula_unit": 0.87, "dimensions_of_bonding": 3, "is_polar": false, "nearest_neighbours_Å": {"V–Fe": 2.54}, "neighbours": {"V1": "8 Fe at 2.55 Å and 6 V (2 at 2.89 and 4 at 2.96 Å)", "V2": "5 Fe (4 at 2.54 and 1 at 2.94 Å) and 9 V (4 at 2.57, 1 at 2.89 and 4 at 2.96 Å)", "V3": "5 Fe (4 at 2.54 and 1 at 2.94 Å) and 9 V (4 at 2.57, 1 at 2.89 and 4 at 2.96 Å)", "Fe1": "10 V (8 at 2.54 and 2 at 2.94 Å) and 4 Fe at 2.96 Å", "Fe2": "9 V (4 at 2.54, 4 at 2.55 and 1 at 2.94 Å) and 5 Fe (1 at 2.91 and 4 at 2.96 Å)"}, "lowest_mixture_of_other_formulas": [{"formula": "V3Fe", "space_group": "P4/mmm", "share_of_atoms": 0.7, "formation_energy_eV_per_atom": -0.085, "structure_is_by_analogy": true}, {"formula": "VFe2", "space_group": "I4/mmm", "share_of_atoms": 0.3, "formation_energy_eV_per_atom": -0.127, "structure_is_by_analogy": true}], "energy_above_that_mixture_meV_per_atom": 19}, "structure": {"cell": {"a": 2.961, "c": 11.669}, "sites": [["V", "1a", 0, 0, 0], ["V", "2g", 0, 0, 0.248], ["V", "2h", 0.5, 0.5, 0.3762], ["Fe", "1b", 0, 0, 0.5], ["Fe", "2h", 0.5, 0.5, 0.1246]], "relaxed_in": "r²SCAN", "before_relaxation": {"source": "a calculated one from the Alexandria database", "space_group": "P4/mmm", "cell": {"a": 2.898, "c": 11.645}, "sites": [["V", "1a", 0, 0, 0], ["V", "2g", 0, 0, 0.2456], ["V", "2h", 0.5, 0.5, 0.3773], ["Fe", "1b", 0, 0, 0.5], ["Fe", "2h", 0.5, 0.5, 0.1234]]}}, "notes_on_the_results": {"notes": ["The relaxed crystal is itself among the listed phases, one from Alexandria."]}, "run_times": {"relaxation_and_ground_state": ["The learned potential PET-OMat, first guess at the structure, which DFT may not use (8 atoms): 9 s on 4 vCPUs (AMD EPYC).", "r²SCAN single point, 4 runs (8 atoms, spin-polarised): from 24 s (98 k-points) to 91 s (392 k-points, light settings) on 4 vCPUs (AMD EPYC), summing to 3.4 min.", "r²SCAN relaxation, 5 runs (8 atoms, spin-polarised): from 14 s to 21 s (both of those: 392 k-points, 7 steps) on 16 vCPUs (AMD EPYC), summing to 87 s.", "r²SCAN single point, 89 runs: from 11 s (8 atoms, 484 k-points, light settings) to 65 s (16 atoms, 196 k-points, spin-polarised, light settings) on 4 vCPUs (AMD EPYC), summing to 39 min.", "r²SCAN single point, 6 runs (16 atoms, 256 k-points, spin-polarised, light settings): 16 to 24 s each on 16 vCPUs (AMD EPYC), summing to 2.0 min.", "r²SCAN single point with band energies (8 atoms, 864 k-points, bands at 207 k-points, spin-polarised): 15 s on 16 vCPUs (AMD EPYC).", "Together these used 3.8 vCPU-hours."]}}